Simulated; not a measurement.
{"formula": "Ca4Sb2S", "space_group": "I-42d", "property": "surface energy and band edges", "of": {"face": "(1 0 1)", "terminations": ["half a plane of Sb, with Ca at 0.71 Å beneath it as cut", "half a plane of Sb, with Ca at 0.71 Å beneath it as cut"]}, "method": {"name": "r²SCAN+rVV10 on a slab, with HSE06 for the band edges that are marked so", "program": "dft", "known_error": "In our tests on ten faces, ionisation energies were on average 0.4 eV off in HSE06 and 0.8 in r²SCAN, and up to 1.1 and 1.7 too low (MgO), and seven faces' affinities 0.3 and 0.4 eV off on average, and up to 0.9 and 1.2; the surface energy is untested."}, "notes": ["The band edges are the crystal's own, and leave out the face's states in the gap, which either side may hold.", "The cut leaves half of one plane on each side, and a face that ends in a whole plane can have very different values.", "The cut breaks 10.1 Ca–Sb (3.05 to 3.39 Å) and 3.4 Ca–S (2.94 Å) bonds per nm², besides 6.7 Ca–S (3.41 Å) contacts, for the two new faces together.", "The slab's two sides end in the same planes, but their atoms may lie differently, so its energy and stress are their means, and any pair of numbers has one for each.", "The slab is bare and stoichiometric. A learned potential (PET-OMat) chose its cut and starting positions, from which r²SCAN+rVV10 relaxed it, with its middle held. A reconstruction may have been missed.", "The remaining notes are on the crystal's structure and ground state.", "The gap in r²SCAN+rVV10 is typically 20 to 30% too narrow, by our tests.", "With spin–orbit coupling a gap in r²SCAN+rVV10 is usually too narrow, so it needn't be nearer the real one than the gap without."], "caution": "Some of these results are doubtful; see the notes after them.", "structure": {"cell": {"a": 9.103, "c": 9.419}, "sites": [["Ca", "16e", 0.071, 0.1903, 0.3041], ["Sb", "8d", 0.3724, 0.25, 0.125], ["S", "4a", 0, 0, 0]], "relaxed_in": "r²SCAN+rVV10", "starting_structure": "a calculated one from the Materials Project", "slab": {"atoms": 84, "thickness_A": 19.6, "surface_cell": {"a": 7.98, "b": 15.14, "gamma": 80.8}}}, "values": {"mean_surface_energy_J_per_m2": 0.85, "ionisation_energy_eV": [3.89, 3.93], "electron_affinity_eV": [2.42, 2.46], "ionisation_energy_hse06_eV": [3.99, 4.04], "electron_affinity_hse06_eV": [2.23, 2.27], "filled_surface_states_above_valence_top_eV": 0.46, "empty_surface_states_below_conduction_bottom_eV": 0.77, "mean_tensile_surface_stress_averaged_over_directions_N_per_m": -0.5, "outer_atoms_move_out_from_slab_middle_A": [{"Sb": 0.14}, {"Sb": 0.23}]}, "ground_state": {"method": "r²SCAN+rVV10", "program": "dft", "energy_above_hull_meV_per_atom": 68, "magnetic_order": "none"}, "notes_on_the_results": {"notes": ["The slab has a gap of at most 0.3 eV, because its faces have states of their own or charge passes between them. Moments or a larger reconstruction could widen the gap and lower the energy.", "The values leave out spin–orbit coupling, which takes the crystal's gap from 1.47 to 1.32 eV, and can move both band edges.", "Another cut of this face, which the learned potential puts about as low or lower, wasn't calculated to the end or failed a check."]}, "run_times": {"this_property": ["The learned potential PET-OMat, first guess at the structure, which DFT may not use (14 atoms): 7 s on 4 vCPUs (Intel Xeon).", "The learned potential PET-OMat, screening and relaxations of candidate slabs, 5 runs (at most 128 atoms): from 71 s (1 face) to 5.4 min (12 faces) on 16 vCPUs, summing to 12 min.", "r²SCAN+rVV10 single point, 32 runs: from 8 s (28 atoms, 9 k-points, cell with vacuum) to 8.9 min (140 atoms, 18 k-points, cell with vacuum) on 16 vCPUs, summing to 74 min.", "r²SCAN+rVV10 single point, 5 runs (14 atoms): from 17 s (54 k-points) to 51 s (42 k-points) on 4 vCPUs (Intel Xeon), summing to 2.7 min.", "r²SCAN+rVV10 relaxation in a fixed cell, 8 runs (cell with vacuum): from 19 s (42 atoms, 4 k-points, 5 steps) to 5.3 min (140 atoms, 6 k-points, 6 steps) on 16 vCPUs, summing to 12 min.", "r²SCAN+rVV10 single point with band energies, 3 runs (cell with vacuum): from 83 s (42 atoms, 16 k-points, bands at 20 k-points) to 7.3 min (140 atoms, 8 k-points, bands at 10 k-points) on 16 vCPUs (AMD EPYC), summing to 12 min.", "r²SCAN+rVV10 single point with band energies, 2 runs (14 atoms, bands at 1 k-point): 14 s (45 k-points) and 15 s (3×3×3 k-mesh) on 4 vCPUs (Intel Xeon).", "HSE06 single point, 4 runs: from 39 s (14 atoms, 45 k-points) to 5.0 min (56 atoms, 6 k-points, cell with vacuum) on 16 vCPUs, summing to 12 min.", "Together these used 33 vCPU-hours.", "These runs were for 9 cuts of its faces together."]}}